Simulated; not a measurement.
{"formula": "CsCeSnSe4", "space_group": "P2_1/m", "property": "orbital make-up of the electronic states", "method": {"name": "r²SCAN+rVV10, with Löwdin's projections of the states", "program": "our DFT code", "known_error": "In our tests on 61 crystals, our DFT code and VASP agreed within 0.05 eV on a centre and 1 point on a share nine times in ten, but another choice of orbitals often changes a share by 10 to 60% of itself, and typically moves a centre by 0.1 eV, or by 0.3 for an early metal's d and 0.7 for a metal's p."}, "notes": ["Our DFT code projects the states on free atoms' orbitals, made orthogonal by Löwdin's method, and our own script averages over energy, so counts and shares are approximate.", "A shell's centre is the mean energy of the middle 80% of its filled states, over all its element's atoms, and its marks are the means around their 10% and 90% points. Its count includes its share of the bonds, so a formally empty shell has one too.", "Energies are from the valence-band top, and states are counted down to −12 eV, or −17 for Cs 5p, Ce 5d, Sn 5s, Sn 5p and Se 4p. A shell may have gaps between its marks, so its centre is a mean and needn't be a level. Weight in a distant band can pull a mark far out, and the centre too.", "The shares of the highest filled and the lowest empty state are means over any states that are degenerate with them. Those within 0.3 eV can differ, since a flatter band nearby can outweigh that state.", "The rest of the states lies in shells that aren't named, such as most elements' outer s, or in no orbital, as between the atoms. Most metals' empty p shells aren't projected on, so their neighbours' counts and shares take in part of that weight.", "The empty d shell of Cs isn't projected on, so the other atoms' shares take in part of that weight.", "The d shell of Ce is wide enough to take in part of the neighbours' states, so its weight in the filled states can be too high.", "These states are calculated without spin–orbit coupling, which would split Ce 4f, Cs 5p, Se 4p and Sn 5p.", "The remaining notes are on the crystal's structure and ground state.", "r²SCAN leaves the 4f electron of trivalent Ce at the Fermi level, which can make an insulator a metal. A partly filled 4f shell has several states in r²SCAN, and a calculation can end in one that is up to 0.1 eV per atom above the lowest.", "r²SCAN+rVV10 can choose the wrong magnetic order, or give one to a crystal that really has none."], "caution": "The crystal's structure or ground state is in some doubt; see the notes after the results.", "values": {"filled_shells": {"Cs 5p": {"electrons_per_atom": 6.0, "centre_eV": -8.75, "lower_mark_eV": -8.8, "upper_mark_eV": -8.6}, "Ce 5d": {"electrons_per_atom": 1.7, "centre_eV": null, "lower_mark_eV": null, "upper_mark_eV": -1.7}, "Ce 4f": {"electrons_per_atom": 1.2, "centre_eV": -0.21, "lower_mark_eV": -1.8, "upper_mark_eV": 0.0}, "Sn 5s": {"electrons_per_atom": 1.2, "centre_eV": -8.71, "lower_mark_eV": -13.7, "upper_mark_eV": -7.0}, "Sn 5p": {"electrons_per_atom": 2.1, "centre_eV": null, "lower_mark_eV": null, "upper_mark_eV": -3.0}, "Se 4p": {"electrons_per_atom": 4.6, "centre_eV": -2.49, "lower_mark_eV": -4.7, "upper_mark_eV": -1.4}}, "shares_within_0.3_eV_of_the_valence_band_top_percent": {"Ce 4f": 97, "Se 4p": 2}, "shares_within_0.3_eV_of_the_conduction_band_bottom_percent": {"Ce 4f": 94, "Se 4p": 3, "Ce 5d": 1, "Sn 5s": 1, "the rest": 1}, "shares_of_the_highest_filled_state_percent": {"Ce 4f": 97, "Se 4p": 2}, "shares_of_the_lowest_empty_state_percent": {"Ce 4f": 94, "Se 4p": 2, "Ce 5d": 1, "Sn 5s": 1, "Sn 5p": 1, "the rest": 1}}, "structure": {"cell": {"a": 7.024, "b": 7.178, "c": 9.746, "beta": 108.77}, "sites": [["Cs", "2e", 0.2573, 0.25, 0.4435], ["Ce", "2e", 0.2688, 0.25, 0.945], ["Sn", "2e", 0.7188, 0.25, 0.8286], ["Se", "2e", 0.9219, 0.25, 0.6609], ["Se", "2e", 0.947, 0.25, 0.0863], ["Se", "4f", 0.4736, 0.5176, 0.7937]], "relaxed_in": "r²SCAN+rVV10", "starting_structure": "a calculated one from the Alexandria database"}, "ground_state": {"method": "r²SCAN+rVV10", "program": "our DFT code", "energy_above_hull_meV_per_atom": 7, "magnetic_order": "antiferromagnetic", "kind_of_order_is_decided_in_this_method": false}, "notes_on_the_results": {"notes": ["Part of Ce 5d lies far down, among the s bands, which pull its lower mark down to −11.7 eV, and can pull its centre too, which comes out at −3.53 eV, so neither is given as a value.", "Part of Sn 5p lies far down, among the s bands, which pull its lower mark down to −12.8 eV, and can pull its centre too, which comes out at −5.72 eV, so neither is given as a value.", "The highest energy at which Cs 5p holds most of the states is −8.62 eV, and the next band begins 1.15 eV above that.", "The remaining notes are on the crystal's structure and ground state.", "The magnetic order is undecided, since the states that were compared may fill their orbitals differently.", "Beside the open 4f shell of trivalent Ce, the gap in r²SCAN+rVV10 usually opens at the 4f levels, and one of this size was typically a third of HSE06's in our tests."]}, "run_times": {"this_property": ["Our DFT code, r²SCAN+rVV10 single point with density of states (28 atoms, 36 k-points, 216-point k-mesh for the density of states, spin-polarised): 30 min on 16 vCPUs (Intel Xeon)."]}}